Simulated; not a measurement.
{"formula": "AuScSnTe3", "space_group": "Cmcm", "property": "band gap", "method": {"name": "HSE06, without phonons or spin–orbit coupling, but for the values that name the coupling", "program": "dft", "known_error": "In our tests HSE06 closed several narrow gaps, of up to 0.3 eV, and an optical one of 0.75 eV. A zero can also be false where the real crystal has a lower symmetry."}, "notes": ["The calculation keeps the crystal's symmetry, so it could miss a gap that needs orbitals or charges to order, or atoms to pair."], "values": {"band_gap_eV": 0.0, "band_gap_with_spin_orbit_eV": 0.0}, "structure": {"cell": {"a": 4.131, "b": 14.685, "c": 11.037}, "sites": [["Au", "4c", 0, 0.4574, 0.25], ["Sc", "4a", 0, 0, 0], ["Sn", "4c", 0, 0.8055, 0.25], ["Te", "4c", 0, 0.0834, 0.25], ["Te", "8f", 0, 0.3586, 0.0381]], "relaxed_in": "r²SCAN+rVV10", "starting_structure": "a calculated one from the Open Quantum Materials Database"}, "ground_state": {"method": "r²SCAN+rVV10", "program": "dft", "energy_above_hull_meV_per_atom": 88, "band_gap_eV": 0.0, "band_gap_with_spin_orbit_eV": 0.0, "magnetic_order": "none"}, "notes_on_the_results": {"notes": ["The valence and conduction bands overlap, by at least 0.25 eV.", "When HSE06 is made self-consistent with spin–orbit coupling, any gap is still under 0.05 eV."]}, "run_times": {"this_property": ["HSE06 single point with band energies (12 atoms, 81 k-points, bands at 6 k-points): 97 s on 16 vCPUs (Intel Xeon).", "HSE06+SOC single point with band energies (12 atoms, 81 k-points, bands at 3 k-points): 14 min on 16 vCPUs (Intel Xeon).", "Together these used 4.3 vCPU-hours."]}}